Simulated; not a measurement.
{"formula": "Fe3Pd4Cu", "space_group": "I4/mmm", "property": "optical response and colour of a metal", "method": {"name": "r²SCAN", "program": "dft", "known_error": "In our tests on 21 metals, its reflectance near 633 nm missed the measured one by 4 percentage points in the median, but by 19 to 28 in copper, TiN and AuAl₂, and in an earlier test by 38 in VN."}, "notes": ["The spectrum is that of independent particles, without local fields or spin–orbit coupling. The free electrons' damping isn't calculated, but taken as 0.1 eV. The transitions between bands are smeared by 0.1 eV, and their lifetimes, which would smooth peaks and dips, are left out.", "A reflectance is a flat surface's at normal incidence, and the colour is that of its mirror reflection in daylight. They and ε are means over polarisations. The film is free-standing and has that mean ε, and the sunlight is AM1.5G. The sphere is far smaller than the wavelength, and a value for a range is a mean over photon energy.", "These are the figures of the magnetic order that is given, and can change much with that order. The plasma energy and colour can be far off if the moments are false.", "The lowest plasmon is taken as the first energy at which ε₁ rises through zero with an ε₂ under 2, or under 5 if that zero is sharp.", "The remaining notes are on the crystal's structure and ground state.", "r²SCAN puts the magnetic metals Cr, Fe and Co too low in energy beside many of their compounds, so one that has been made can seem unstable, most of all where that element is among its competing phases.", "r²SCAN can give a metal moments that are too large, or that the real one lacks, and can choose the wrong order."], "structure": {"cell": {"a": 3.881, "c": 14.474}, "sites": [["Fe", "2a", 0, 0, 0], ["Fe", "4e", 0, 0, 0.2519], ["Pd", "8g", 0, 0.5, 0.123], ["Cu", "2b", 0, 0, 0.5]], "relaxed_in": "r²SCAN", "starting_structure": "a calculated one from the Alexandria database"}, "values": {"unscreened_plasma_energy_of_free_electrons_eV": 5.91, "least_unscreened_plasma_energy_over_polarisations_eV": 5.78, "polarisation_of_plasmon_and_onset": "none, as they are those of the mean ε", "lowest_plasmon_eV": null, "interband_onset_eV": null, "reflectance_percent": {"450 nm": 60, "550 nm": 61, "633 nm": 62, "650 nm": 62}, "permittivity_at_633_nm": {"ε1": -6.2, "ε2": 24}, "interband_ε2": {"0.5 eV": 37, "0.75 eV": 26, "1 eV": 28, "1.25 eV": 29, "1.5 eV": 31, "2 eV": 23, "3 eV": 14, "5 eV": 5.7}, "plasmonic_quality_−ε1/ε2_at_633_nm": 0.26, "colour_CIELAB": {"L*": 82, "a*": 0, "b*": 1, "C*": 1}, "sunlight_absorbed_by_an_opaque_piece_percent": 35, "daylight_through_a_10_nm_film_percent": 19, "width_of_hyperbolic_range_eV": 0.0, "absorption_of_a_small_sphere_in_water_um2_per_um3": {"400 to 700 nm": 14, "700 to 1350 nm": 4.7}, "mean_interband_ε2_from_800_to_2500_nm": 29}, "ground_state": {"method": "r²SCAN", "program": "dft", "energy_above_hull_meV_per_atom": 18, "magnetic_order": "ferromagnetic"}, "notes_on_the_results": {"notes": ["The free electrons' plasma energy is 5.91 eV (5.8 across c and 6.2 along c). The mean ε₁ first rises through zero at 8.77 eV, but with an ε₂ of 2.2 that is too damped to count as a plasmon. With such a loss a zero counts only if its width is under a fifth of its energy, and this one's width is 5.33 eV. The mean ε has no plasmon up to 24 eV.", "The mean ε₂ of the transitions between bands is already over 1 at 0.3 eV, the lowest energy that is looked at, so no onset is given.", "At 633 nm, depending on the polarisation, it reflects 64% across c and 57% along c, a contrast of 7 points.", "The absorption of a small sphere of it in water has no strong, clear peak between 0.5 and 5 eV, but rises to 93 μm² per μm³ by 5 eV. The sphere's plasmon needs ε₁ near −3.5 and a small ε₂."]}, "run_times": {"this_property": ["r²SCAN single point with independent-particle optics (8 atoms, 800 k-points, 400-point k-mesh for the optics, 147 bands, k·p interpolation between the k-points, spin-polarised): 3.4 min on 4 vCPUs (AMD EPYC)."]}}